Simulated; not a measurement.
{"formula": "BaNi2Bi2", "space_group": "C2/m", "property": "optical response and colour of a metal", "method": {"name": "r²SCAN", "program": "dft", "known_error": "In our tests on 21 metals, its reflectance near 633 nm missed the measured one by 4 percentage points in the median, but by 19 to 28 in copper, TiN and AuAl₂, and in an earlier test by 38 in VN."}, "notes": ["The spectrum is that of independent particles, without local fields or spin–orbit coupling. The free electrons' damping isn't calculated, but taken as 0.1 eV. The transitions between bands are smeared by 0.1 eV, and their lifetimes, which would smooth peaks and dips, are left out.", "A reflectance is a flat surface's at normal incidence, and the colour is that of its mirror reflection in daylight. They and ε are means over polarisations. The film is free-standing and has that mean ε, and the sunlight is AM1.5G. The sphere is far smaller than the wavelength, and a value for a range is a mean over photon energy.", "The lowest plasmon is taken as the first energy at which ε₁ rises through zero with an ε₂ under 2, or under 5 if that zero is sharp. The strongest peak of energy loss can lie far higher. Over 8 eV ε₁ often grazes zero, so the plasmon can be many eV wide, and another zero could have counted. Its energy hasn't been tested against measurement."], "caution": "The crystal's structure or ground state is in some doubt; see the notes after the results.", "structure": {"cell": {"a": 12.167, "b": 4.473, "c": 4.808, "beta": 109.42}, "sites": [["Ba", "2a", 0, 0, 0], ["Ni", "4i", 0.2467, 0, 0.8434], ["Bi", "4i", 0.3459, 0, 0.4107]], "relaxed_in": "r²SCAN", "starting_structure": "a guess, made by putting other elements into another crystal's structure, and relaxing or resizing it with learned potentials"}, "values": {"unscreened_plasma_energy_of_free_electrons_eV": 3.33, "least_unscreened_plasma_energy_over_polarisations_eV": 2.76, "polarisation_of_plasmon_and_onset": "in the direction in which the crystal conducts best", "lowest_plasmon_eV": 11.25, "interband_onset_eV": null, "reflectance_percent": {"450 nm": 37, "550 nm": 38, "633 nm": 40, "650 nm": 42}, "permittivity_at_633_nm": {"ε1": 1.5, "ε2": 9.6}, "interband_ε2": {"0.5 eV": 29, "0.75 eV": 29, "1 eV": 26, "1.25 eV": 20, "1.5 eV": 15, "2 eV": 9.3, "3 eV": 9.4, "5 eV": 8.8}, "colour_CIELAB": {"L*": 68, "a*": 0, "b*": 0, "C*": 0}, "sunlight_absorbed_by_an_opaque_piece_percent": 52, "daylight_through_a_10_nm_film_percent": 40, "width_of_hyperbolic_range_eV": 0.0, "absorption_of_a_small_sphere_in_water_um2_per_um3": {"400 to 700 nm": 19, "700 to 1350 nm": 8.1}, "mean_interband_ε2_from_800_to_2500_nm": 24}, "ground_state": {"method": "r²SCAN", "program": "dft", "energy_above_hull_meV_per_atom": 104, "magnetic_order": "none"}, "notes_on_the_results": {"notes": ["The free electrons' plasma energy is 3.33 eV (3.6 at 11° from c, 3.6 along b and 2.8 at 31° from a). The plasmon is given for light polarised in the direction in which the crystal conducts best. That polarisation's ε₁ first rises through zero at 1.90 eV, but with an ε₂ of 10 that is too damped to count as a plasmon. The lowest zero that is sharp, or has little loss, is the plasmon at 11.25 eV.", "For light polarised in the direction in which the crystal conducts best, the ε₂ of the transitions between bands is already over 1 at 0.3 eV, the lowest energy that is looked at, so no onset is given. A clear window, in which it stays under 1 just above the plasmon, is looked for only where the plasmon lies under 5 eV.", "At 633 nm, by axis, ε is −0.98 + 8.1i at 19° from a, 1.8 + 10i along b and 3.6 + 11i at 38° from c. Depending on the polarisation, the reflectance runs from 38 to 41%, a contrast of 3 points.", "The absorption of a small sphere of it in water has no strong, clear peak between 0.5 and 5 eV, but rises to 55 μm² per μm³ by 5 eV. The sphere's plasmon needs ε₁ near −3.5 and a small ε₂.", "From 4.35 eV to 5.23 eV, ε₁ is negative for one polarisation and positive for another, and that is the widest of several such stretches. But to count as hyperbolic it has to be larger in size than ε₂ in both, and no such range is 0.05 eV wide. Within that stretch it comes nearest at 4.60 eV, where ε is −1.6 + 9.4i at 37° from a and 2.5 + 10i at 18° from c.", "The remaining notes are on the crystal's structure and ground state.", "Learned potentials relaxed some other structures of this formula and put them higher, and DFT didn't calculate them, so one may still be lower."]}, "run_times": {"this_property": ["r²SCAN single point with independent-particle optics (5 atoms, 480 k-points, 240-point k-mesh for the optics, 90 bands, k·p interpolation between the k-points): 1.9 min on 4 vCPUs (AMD EPYC)."]}}